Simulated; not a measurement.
{"formula": "Ca2CuAg", "space_group": "P2_1/m", "property": "orbital make-up of the electronic states", "method": {"name": "r²SCAN, with Löwdin's projections of the states", "program": "our DFT code", "known_error": "In our tests on 61 crystals, our DFT code and VASP agreed within 0.05 eV on a centre and 1 point on a share nine times in ten, but another choice of orbitals often changes a share by 10 to 60% of itself, and typically moves a centre by 0.1 eV, or by 0.3 for an early metal's d and 0.7 for a metal's p."}, "notes": ["Our DFT code projects the states on free atoms' orbitals, made orthogonal by Löwdin's method, and our own script averages over energy, so counts and shares are approximate.", "A shell's centre is the mean energy of the middle 80% of its filled states, over all its element's atoms, and its marks are the means around their 10% and 90% points. Its count includes its share of the bonds, so a formally empty shell has one too.", "Energies are from the Fermi level, and states are counted down to −12 eV. A shell may have gaps between its marks, so its centre is a mean and needn't be a level. Weight in a distant band can pull a mark far out, and the centre too.", "Densities of states are of both spins, and are converged to about 5%, except beside narrow peaks and in dips. Those at the Fermi level are averaged over about 0.1 eV, so beside a steep edge they take in its tail.", "The empty d shell of Ca is projected on for the shares, and not for the counts.", "The d shell of Ca is wide enough to take in part of the neighbours' states, so its weight at the Fermi level can be too high."], "caution": "Some of these results are doubtful; see the notes after them.", "structure": {"cell": {"a": 5.894, "b": 4.396, "c": 8.334, "beta": 110.56}, "sites": [["Ca", "2e", 0.2075, 0.25, 0.4264], ["Ca", "2e", 0.7187, 0.25, 0.9315], ["Cu", "2e", 0.1537, 0.25, 0.7838], ["Ag", "2e", 0.6474, 0.25, 0.2823]], "relaxed_in": "r²SCAN", "starting_structure": "a calculated one from the Alexandria database"}, "values": {"filled_shells": {"Cu 3d": {"electrons_per_atom": 9.9, "centre_eV": -2.83, "lower_mark_eV": -3.2, "upper_mark_eV": -2.6}, "Ag 4d": {"electrons_per_atom": 9.9, "centre_eV": -5.32, "lower_mark_eV": -5.6, "upper_mark_eV": -4.8}}, "states_at_the_fermi_level_per_eV_per_atom": 0.57, "mean_states_per_eV_per_atom_in_ranges_from_the_fermi_level": {"−1.5 to 0 eV": 0.35, "−0.3 to 0 eV": 0.46, "0 to 0.3 eV": 0.59, "0 to 1.5 eV": 0.78}, "shares_at_the_fermi_level_percent": {"Ca 3d": 47, "Cu 3d": 2, "Ag 4d": 1, "the rest": 49}, "states_at_the_fermi_level_per_eV_per_atom_of_its_element": {"Ca 3d": 0.54, "Cu 3d": 0.057, "Ag 4d": 0.032}}, "ground_state": {"method": "r²SCAN", "program": "our DFT code", "energy_above_hull_meV_per_atom": 19, "magnetic_order": "none"}, "notes_on_the_results": {"notes": ["Within 1.5 eV of the Fermi level the density of states, per eV and atom and averaged over about 0.1 eV, is highest (1.13) at the upper end of that range. Within 1.5 eV of the Fermi level it is lowest (0.20) at −1.15 eV.", "The rest of the states lies in shells that aren't named, such as most elements' outer s, or in no orbital, as between the atoms. At the Fermi level it is so large that the named shells are a poor description. Most metals' empty p shells aren't projected on, so their neighbours' counts and shares take in part of that weight."]}, "run_times": {"this_property": ["Our DFT code, r²SCAN single point with density of states, 2 runs (8 atoms, 280 k-points, 1,620-point k-mesh for the density of states): 26 to 33 s each on 16 vCPUs (AMD EPYC).", "Of these, the runs added for the analysis of the shells (methods run: r²SCAN) used 6.9 vCPU-minutes.", "Of these, the runs added for the analysis of the Fermi level (methods run: r²SCAN) used 8.8 vCPU-minutes.", "A calculation may also rest on runs that weren't added for it."]}}